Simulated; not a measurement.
{"material": "amorphous SiO₂/largely crystalline HfO₂ with an oxide layer of 75% Ac and 25% Eu", "family": "dipole layers between amorphous silica and largely crystalline hafnia", "design": {"dopant": "Eu", "codopant": "Ac", "share": 75}, "added_cations_1e14_per_cm2": {"Ac": 5.44, "Eu": 1.81}, "method": "Learned potentials made this structure. NEP89 quenched the two films, and PET-MAD relaxed them, and then, with every mass set to 25 u, melted the middle of the stack at 5000 K, held it at 3200 K for 4.5 ps, cooled it to 1400 K in 9 ps and then to 100 K, and relaxed it. r²SCAN in VASP at 420 eV (PAW, Γ point, dipole correction) then relaxed it for up to 12 steps, towards 0.12 eV/Å. Atoms tagged 0 stayed where the potentials put them, and those tagged 2 moved as one body. A threshold shift is the vacuum step of a blank, which is the same stack with a layer of HfO₂, less this stack's. The learned potential is poor for open 4f shells, so it melted Y in place of Eu, and only the DFT relaxation tells the two apart. There Eu is trivalent, with its 4f electrons held in the core, so their levels are left out of the gap. Our DFT code has no PAW file of Eu, Gd or Yb with 4f in the core, so VASP calculated these cells. The undoped ones are our DFT code's.", "check_against_measurements": "This method missed its check: for six elements, differences between mean shifts were 0.32 V off, where 0.25 was allowed and predicting no change gives 0.44. That supports a large change's direction, and not its size. The other quantities are unchecked. No measured shift was compared for Ac. No measured shift was compared for Eu.", "limits": "There is no silicon channel, gate metal or fixed charge, and the layer was put at the interface by hand. The potentials have no explicit long-range electrostatics. PET-MAD's energies favour large dipoles more than r²SCAN's do, so it probably exaggerates differences between layers. The slab's free faces can set its gap. The melt's height is fixed by an assumed volume for each oxide, which the added thickness mostly repeats.", "note": "This is one small glass. Its step scatters from glass to glass by 0.6 to 1.2 V, depending on the layer, so only the mean of many is a prediction. A state's shares are of its weight inside VASP's PAW spheres, and another division would give other shares.", "zero_of_the_shifts": "The blank only adds HfO₂ to HfO₂, which should shift nothing, yet its vacuum step lies 0.26 ± 0.05 V from that of the stack with no layer, for an unknown cause. So the zero of these shifts is unsure by about that much, and those from the blank were mostly more negative than the measured ones.", "threshold_shift_of_all_cells_V": {"mean": -0.591, "standard_error": 0.068, "cells": 127, "mean_from_the_stack_with_no_layer": -0.326}, "r2SCAN": {"vacuum_step_hafnia_less_silica_eV": -0.651, "slab_gap_eV": 3.993, "highest_filled_state_shares": {"O": 0.86, "Si": 0.0, "Hf": 0.02, "Ac": 0.07, "Eu": 0.05}, "lowest_empty_state_shares": {"O": 0.17, "Si": 0.0, "Hf": 0.75, "Ac": 0.05, "Eu": 0.04}, "threshold_shift_V": -1.038, "largest_force_left_eV_per_angstrom": 0.292, "dopants": {"Ac": {"effective_coordination_number": 5.55, "oxygen_bond_angstrom": 2.543, "share_of_its_oxygens_on_Si": 0.46, "share_of_its_oxygens_on_Hf": 0.57}, "Eu": {"effective_coordination_number": 4.94, "oxygen_bond_angstrom": 2.287, "share_of_its_oxygens_on_Si": 0.75, "share_of_its_oxygens_on_Hf": 0.25}}, "Si_O_Si_bridges": 41, "oxygens_on_one_Si": 14, "O_O_bonds": 0}, "structure_from_the_learned_potentials": {"cell_angstrom": [10.5, 10.5, 30.0], "elements": "O O O O O O O O O Si O O Si Si O Si Si Si O O O O O O O Si O O O O O Si O O O O O O O O O O Si Si Si O Si O O O Si O O O Si Si O O Si Si Si O Si O Si Si O O Si O Si Si O Hf O O O O O O O Hf Hf O O O Hf Hf O Hf O O O Hf Hf O Hf O O O Hf O O O O O O Hf O O O O Hf O O Hf O Hf Hf O O O O Hf O Hf O O O O O Hf O Hf Hf O Hf Hf O Hf O Hf O O Ac O Ac Ac O O O Eu O Ac O O O O Eu Ac O O Ac O", "tags": "10010001001010111010110111011000110111100011001000000010111011111011000022212112122111212112221111111212121121222111112212211211122222122122212211111111111111111111", "positions_angstrom": [[2.263, 10.374, 12.927], [7.977, 2.748, 6.946], [0.426, 9.484, 7.529], [1.548, 0.9, 10.547], [2.584, 2.646, 5.819], [4.185, 0.449, 6.28], [9.515, 9.741, 5.342], [1.706, 5.822, 9.987], [2.039, 4.202, 7.845], [7.746, 1.691, 8.142], [10.174, 10.41, 12.214], [6.371, 1.012, 7.685], [2.54, 0.432, 9.353], [0.568, 9.525, 5.902], [7.914, 6.045, 12.686], [5.267, 4.958, 9.72], [1.665, 5.872, 11.623], [9.56, 9.828, 8.316], [4.82, 7.212, 16.515], [1.297, 8.131, 5.405], [8.553, 6.167, 10.192], [4.103, 0.675, 9.856], [8.597, 4.931, 5.705], [9.268, 8.024, 11.996], [7.498, 2.168, 9.67], [1.05, 0.678, 12.086], [0.085, 3.268, 6.317], [0.046, 5.74, 11.954], [5.047, 3.396, 10.289], [8.351, 9.051, 7.561], [9.152, 0.88, 8.146], [5.559, 10.349, 6.938], [5.638, 10.331, 13.647], [2.32, 7.168, 12.325], [2.138, 6.81, 7.58], [2.758, 9.311, 9.293], [9.535, 9.468, 9.879], [5.995, 1.59, 11.851], [1.022, 2.101, 12.787], [9.245, 4.48, 8.289], [2.243, 1.184, 7.971], [7.773, 6.522, 7.656], [9.144, 6.459, 11.67], [2.181, 10.266, 14.667], [9.147, 3.828, 6.78], [1.614, 5.299, 5.522], [6.856, 0.576, 12.899], [8.038, 7.598, 5.319], [1.598, 0.23, 5.569], [6.657, 4.666, 8.916], [1.607, 3.85, 6.327], [4.051, 5.562, 8.839], [10.165, 6.702, 6.685], [6.602, 9.758, 5.798], [6.499, 2.7, 10.794], [1.216, 6.734, 6.245], [7.929, 1.392, 13.754], [2.532, 4.649, 12.201], [4.408, 9.519, 9.549], [2.69, 1.112, 6.402], [6.542, 5.191, 12.312], [3.388, 0.683, 15.229], [9.082, 9.51, 11.431], [5.0, 8.751, 10.772], [7.554, 9.871, 17.789], [8.066, 5.465, 8.836], [7.219, 3.839, 11.683], [7.639, 10.094, 11.8], [8.619, 6.443, 6.283], [5.19, 9.317, 8.17], [2.451, 5.576, 8.593], [8.099, 9.102, 5.949], [5.52, 3.961, 22.864], [4.051, 7.462, 24.251], [2.755, 2.215, 24.626], [6.301, 9.189, 21.098], [5.197, 9.211, 24.676], [8.49, 5.202, 20.132], [9.118, 3.676, 16.508], [8.05, 3.963, 22.674], [3.02, 3.957, 19.724], [6.637, 5.711, 23.154], [1.386, 2.214, 23.151], [8.507, 8.745, 18.563], [3.41, 0.982, 19.52], [7.242, 5.759, 17.375], [1.388, 9.213, 23.149], [10.405, 5.238, 16.482], [10.448, 2.211, 24.678], [2.165, 9.733, 19.687], [3.719, 6.496, 19.399], [2.756, 9.216, 24.624], [2.754, 5.718, 24.625], [4.05, 0.461, 24.254], [9.984, 4.095, 20.714], [5.721, 4.128, 19.016], [4.021, 2.565, 16.173], [9.567, 6.925, 15.744], [6.474, 0.122, 18.803], [3.648, 3.337, 14.401], [5.258, 0.295, 20.404], [2.8, 7.463, 22.666], [3.89, 9.184, 20.482], [5.195, 5.711, 24.676], [0.929, 5.586, 20.954], [8.005, 5.714, 24.63], [5.77, 2.171, 20.985], [4.772, 3.946, 20.702], [0.27, 3.964, 22.864], [10.169, 6.546, 18.356], [0.271, 7.464, 22.863], [10.449, 9.213, 24.676], [9.301, 7.463, 24.256], [5.71, 1.755, 16.665], [8.945, 2.251, 20.21], [8.177, 6.669, 18.878], [1.742, 8.214, 18.537], [5.11, 5.893, 17.938], [4.049, 3.961, 24.254], [8.051, 0.463, 22.672], [0.813, 9.457, 21.045], [8.007, 2.215, 24.631], [8.052, 7.462, 22.672], [1.913, 2.468, 19.024], [0.454, 3.983, 18.926], [6.638, 2.213, 23.156], [6.229, 7.287, 19.177], [0.912, 2.219, 21.052], [5.637, 5.664, 21.225], [2.8, 0.464, 22.668], [5.522, 0.463, 22.864], [9.303, 0.462, 24.255], [0.272, 0.463, 22.86], [1.386, 5.715, 23.15], [5.051, 7.529, 20.736], [5.197, 2.212, 24.681], [6.638, 9.213, 23.154], [10.097, 0.749, 20.771], [5.524, 7.462, 22.863], [9.3, 3.962, 24.258], [8.006, 9.216, 24.629], [1.684, 6.036, 19.075], [2.798, 3.963, 22.67], [10.448, 5.713, 24.679], [3.165, 5.709, 14.805], [5.155, 7.779, 14.043], [7.078, 6.803, 15.129], [3.491, 2.581, 12.324], [1.837, 5.695, 17.093], [8.632, 0.474, 17.273], [4.462, 4.511, 16.616], [3.923, 8.596, 12.579], [5.617, 5.803, 11.075], [9.927, 2.269, 14.712], [6.908, 9.089, 16.512], [0.719, 4.466, 14.901], [0.683, 0.599, 19.029], [0.709, 0.112, 15.197], [4.93, 9.426, 15.593], [7.459, 2.697, 18.002], [2.697, 8.764, 14.946], [5.755, 5.092, 13.677], [10.456, 8.838, 16.962], [2.294, 2.431, 17.147]]}, "structure_after_r2SCAN": {"cell_angstrom": [10.5, 10.5, 30.0], "elements": "O O O O O O O O O Si O O Si Si O Si Si Si O O O O O O O Si O O O O O Si O O O O O O O O O O Si Si Si O Si O O O Si O O O Si Si O O Si Si Si O Si O Si Si O O Si O Si Si O Hf O O O O O O O Hf Hf O O O Hf Hf O Hf O O O Hf Hf O Hf O O O Hf O O O O O O Hf O O O O Hf O O Hf O Hf Hf O O O O Hf O Hf O O O O O Hf O Hf Hf O Hf Hf O Hf O Hf O O Ac O Ac Ac O O O Eu O Ac O O O O Eu Ac O O Ac O", "tags": "10010001001010111010110111011000110111100011001000000010111011111011000022212112122111212112221111111212121121222111112212211211122222122122212211111111111111111111", "positions_angstrom": [[1.996, 9.759, 12.775], [7.977, 2.748, 6.946], [0.426, 9.484, 7.529], [1.388, 0.617, 10.502], [2.584, 2.646, 5.819], [4.185, 0.449, 6.28], [9.515, 9.741, 5.342], [1.691, 5.819, 9.985], [2.039, 4.202, 7.845], [7.746, 1.691, 8.142], [9.918, 10.367, 12.172], [6.371, 1.012, 7.685], [2.443, 0.314, 9.312], [0.568, 9.525, 5.902], [7.874, 5.941, 12.705], [5.247, 4.903, 9.714], [1.62, 5.365, 11.569], [9.56, 9.828, 8.316], [4.543, 6.383, 16.427], [1.297, 8.131, 5.405], [8.536, 6.112, 10.213], [3.978, 0.514, 9.925], [8.597, 4.931, 5.705], [9.39, 7.867, 11.96], [7.557, 2.198, 9.644], [0.945, 0.326, 12.055], [0.085, 3.268, 6.317], [-0.012, 5.456, 11.933], [5.063, 3.327, 10.244], [8.351, 9.051, 7.561], [9.152, 0.88, 8.146], [5.559, 10.349, 6.938], [5.269, 10.333, 13.375], [2.425, 6.374, 12.558], [2.138, 6.81, 7.58], [2.691, 9.218, 9.056], [9.441, 9.378, 9.852], [6.082, 1.45, 11.7], [1.083, 1.634, 12.933], [9.245, 4.48, 8.289], [2.243, 1.184, 7.971], [7.773, 6.522, 7.656], [9.141, 6.298, 11.705], [1.984, 9.671, 14.501], [9.147, 3.828, 6.78], [1.614, 5.299, 5.522], [6.69, 0.318, 12.773], [8.038, 7.598, 5.319], [1.598, 0.23, 5.569], [6.657, 4.666, 8.916], [1.607, 3.85, 6.327], [4.051, 5.562, 8.839], [10.165, 6.702, 6.685], [6.602, 9.758, 5.798], [6.506, 2.654, 10.748], [1.216, 6.734, 6.245], [7.724, 0.941, 13.815], [2.278, 3.918, 11.701], [4.296, 9.382, 9.5], [2.69, 1.112, 6.402], [6.507, 5.092, 12.304], [2.973, 0.344, 15.025], [8.964, 9.315, 11.403], [4.787, 8.484, 10.668], [7.158, 9.316, 18.092], [8.066, 5.465, 8.836], [7.214, 3.768, 11.667], [7.451, 9.728, 11.76], [8.619, 6.443, 6.283], [5.19, 9.317, 8.17], [2.451, 5.576, 8.593], [8.099, 9.102, 5.949], [4.914, 3.401, 22.979], [3.444, 6.901, 24.366], [2.149, 1.654, 24.741], [5.799, 8.634, 21.229], [4.591, 8.651, 24.792], [8.104, 4.677, 20.324], [8.772, 3.086, 16.535], [7.444, 3.402, 22.789], [2.605, 3.34, 19.834], [6.031, 5.151, 23.27], [0.78, 1.654, 23.266], [8.111, 8.236, 18.915], [2.958, 0.412, 19.653], [6.908, 5.163, 17.607], [0.781, 8.653, 23.264], [10.009, 4.672, 16.676], [9.842, 1.651, 24.793], [1.714, 9.193, 19.858], [3.318, 5.931, 19.466], [2.15, 8.656, 24.739], [2.148, 5.157, 24.74], [3.444, -0.099, 24.369], [9.572, 3.513, 20.79], [5.353, 3.554, 19.168], [3.556, 2.034, 16.18], [9.286, 6.379, 15.891], [6.018, -0.391, 18.987], [3.452, 3.023, 14.478], [4.766, -0.259, 20.568], [2.194, 6.903, 22.782], [3.414, 8.609, 20.64], [4.589, 5.15, 24.792], [0.485, 5.018, 21.069], [7.398, 5.154, 24.746], [5.28, 1.603, 21.146], [4.343, 3.374, 20.786], [-0.336, 3.403, 22.98], [9.739, 6.02, 18.491], [-0.335, 6.903, 22.979], [9.842, 8.653, 24.792], [8.695, 6.902, 24.372], [5.213, 1.049, 16.572], [8.503, 1.709, 20.264], [7.788, 6.138, 19.096], [1.315, 7.679, 18.709], [4.791, 5.3, 18.038], [3.443, 3.4, 24.37], [7.444, -0.098, 22.787], [0.326, 8.926, 21.179], [7.4, 1.654, 24.747], [7.446, 6.901, 22.788], [1.484, 1.9, 19.096], [0.036, 3.428, 18.997], [6.032, 1.653, 23.272], [5.821, 6.735, 19.309], [0.426, 1.662, 21.159], [5.158, 5.11, 21.337], [2.194, -0.097, 22.783], [4.916, -0.097, 22.98], [8.697, -0.099, 24.37], [-0.335, -0.098, 22.976], [0.779, 5.154, 23.266], [4.594, 6.964, 20.809], [4.591, 1.652, 24.796], [6.032, 8.652, 23.269], [9.618, 0.189, 20.818], [4.918, 6.902, 22.979], [8.694, 3.402, 24.373], [7.4, 8.655, 24.745], [1.266, 5.551, 19.207], [2.192, 3.403, 22.785], [9.841, 5.153, 24.794], [2.73, 5.249, 15.067], [5.599, 7.841, 14.056], [6.817, 6.304, 15.302], [3.542, 2.097, 12.399], [1.421, 5.194, 17.283], [8.237, -0.08, 17.561], [3.944, 3.834, 16.947], [4.013, 7.957, 12.606], [5.58, 5.752, 11.084], [9.857, 1.738, 14.76], [6.6, 8.531, 16.781], [0.425, 3.984, 15.096], [0.274, 0.046, 19.141], [0.511, -0.722, 15.149], [4.939, 9.458, 15.468], [7.06, 2.16, 18.018], [2.879, 8.334, 14.73], [5.616, 4.89, 13.59], [10.011, 8.345, 17.101], [1.851, 1.772, 17.213]]}, "run_times": ["melt and quench of 2 cells with the learned potential PET-MAD, 64 runs (164 atoms): 3,180 to 7,196 s each on 4 vCPUs (AMD EPYC).", "r²SCAN relaxation in VASP, 128 runs (164 atoms): 1,221 to 12,076 s each on 16 vCPUs (AMD EPYC, Intel Xeon).", "HSE06 single point in VASP, 4 runs (164 atoms): 1,514 to 2,201 s each on 16 vCPUs (AMD EPYC)."]}